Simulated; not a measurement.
{"formula": "RbF", "space_group": "Fm-3m", "property": "relaxed structure and ground state", "method": {"name": "rev-vdW-DF2", "program": "VASP 6.6.1", "in_general": "The crystal is relaxed with density functional theory in VASP, a plane-wave PAW code, using rev-vdW-DF2, a nonlocal van der Waals functional, with spin. DFT starts from a learned potential's guess (PET-MAD or PET-OMat) where that lies near the starting structure, and from the starting structure too where the guess goes far. A few collinear magnetic orders are tried wherever a moment survives, and the relaxation keeps the starting symmetry unless such an order lowers it. All this is at 0 K, for perfectly ordered crystals, without zero-point energy, spin–orbit coupling or a Hubbard U. VASP gives the energies, forces and stresses, and our own optimiser moves the atoms and the cell, with the stress corrected for the finite cutoff."}, "values": {"volume_Å3_per_atom": 22.5, "density_g_per_cm3": 3.85, "formation_energy_eV_per_atom": -2.79, "band_gap_eV": 5.55, "least_direct_gap_eV": 5.65, "magnetic_order": "none"}, "structure": {"cell": {"a": 5.646}, "sites": [["Rb", "4a", 0, 0, 0], ["F", "4b", 0.5, 0.5, 0.5]], "relaxed_in": "rev-vdW-DF2", "starting_structure": "a measured one from the Crystallography Open Database", "before_relaxation": {"space_group": "Fm-3m", "cell": {"a": 5.64}, "sites": [["Rb", "4a", 0, 0, 0], ["F", "4b", 0.5, 0.5, 0.5]]}}, "measured": ["Measured at an unlisted temperature: a = 5.640 Å (Wyckoff, Crystal Structures, volume 1, 1963; COD 9008708). The relaxed volume is 0.3% larger."], "notes_on_the_results": {"notes": ["Relaxed RbF: space group Fm-3m, 2 atoms in the primitive cell, 22.50 Å³ per atom, 3.85 g/cm³", "Neighbours: Rb has 6 F at 2.82 Å [RbF₆ octahedron]. F has 6 Rb at 2.82 Å. The shortest Rb–Rb distance is 3.99 Å.", "Formation energy: −2.790 eV per atom, from bcc Rb (space group Im-3m) and F₂ molecules.", "Magnetism: no moments survive from a start with parallel spins.", "Band gap (rev-vdW-DF2): 5.55 eV, indirect, from X to Γ. The least direct gap is 5.65 eV, at Γ."]}, "run_times": {"this_calculation": ["VASP, rev-vdW-DF2 single point, 2 runs (2 atoms): 15 s (432 k-points) and 23 s (5×5×5 k-mesh, spin-polarised, light settings) on 16 vCPUs (AMD EPYC).", "The learned potential PET-OMat, finite-difference Hessian to precondition DFT's relaxation (2 atoms): 9 s on 4 vCPUs (AMD EPYC).", "VASP, rev-vdW-DF2 relaxation (2 atoms, 5×5×5 k-mesh, 3 steps): 30 s on 16 vCPUs (AMD EPYC).", "VASP, rev-vdW-DF2 single point with band energies (2 atoms, 6×6×6 k-mesh, bands at 80 k-points): 73 s on 16 vCPUs (AMD EPYC).", "Together these used 38 vCPU-minutes."]}}